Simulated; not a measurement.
{"formula": "GaS", "space_group": "P6_3/mmc", "property": "the elastic constants, and the bulk, shear and Young's moduli", "method": {"name": "small strains, starting from the crystal as relaxed in r²SCAN", "program": "our DFT code", "run_in": "r²SCAN", "as_run": ["Our DFT code strained the relaxed crystal, in r²SCAN."], "by_quantity": ["bulk modulus: r²SCAN, Hill's mean"], "in_general": "The cell is strained slightly along each independent direction, its atoms are relaxed, and the elastic constants are read from the stresses, in the ground state's own method and magnetic order. The moduli are Hill's means for a dense polycrystal at 0 K. They say how a perfect crystal gives at first, and nothing of when it yields or breaks. Our DFT code, VASP or ABINIT gives the forces and stresses, and our own scripts fit the constants to them. Outside our DFT code they also relax the atoms, and they correct VASP's stress for its cutoff."}, "notes": ["Our DFT code strained the relaxed crystal, in r²SCAN."], "caution": "Some of these results are doubtful; see the notes after them.", "values": {"bulk_modulus_in_GPa": 26, "shear_modulus_in_GPa": 17, "Young's_modulus_in_GPa": 42}, "structure": {"cell": {"a": 3.594, "c": 16.127}, "sites": [["Ga", "4f", "1/3", "2/3", 0.1742], ["S", "4f", "1/3", "2/3", 0.6081]], "relaxed_in": "r²SCAN", "starting_structure": "a measured one from the Crystallography Open Database"}, "notes_on_the_results": {"notes": ["Elastic constants in GPa (atoms relaxed under strains of about 1%, x along a and y in the plane of a and b): C₁₁ = 117, C₁₂ = 29.4, C₁₃ = 4.9, C₃₃ = 16.1, C₄₄ = 5.2.", "A polycrystal, by Hill's mean: bulk modulus 25.6 GPa, shear modulus 17.2 GPa, Young's modulus 42.2 GPa, Poisson's ratio 0.22. The crystal is so anisotropic that the mean is only a rough guide, since Reuss's and Voigt's bounds put the bulk modulus between 14.6 and 36.6 GPa and the shear modulus between 9.5 and 25.0 GPa."]}, "run_times": {"this_calculation": ["Our DFT code, r²SCAN relaxation in a fixed cell for the elastic constants, 3 runs (8 atoms, 128 k-points): from 6 s (1 step) to 18 s (3 steps) on 4 vCPUs (Intel Xeon), summing to 36 s.", "Our DFT code, r²SCAN relaxation in a fixed cell for the elastic constants, 2 runs (8 atoms, 128 k-points, 4 steps): 11 to 12 s each on 16 vCPUs (Intel Xeon).", "Together these used 8.5 vCPU-minutes."]}}